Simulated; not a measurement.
{"property": "hyperfine couplings of a paramagnetic defect, as ESR and ENDOR would see them", "host": "wurtzite AlN", "formula": "AlN", "defect": "As on a site of Al", "symbol": "As_Al", "charge": -3, "spin_S": "1/2", "method": "Every coupling is calculated by DFT, and not measured, in the plane-wave PAW program VASP 6.6.1 (a patched build), with the tensors as in Szász, Hornos, Marsman and Gali (Phys. Rev. B 88, 075202). Each is under its method's name: the screened hybrid HSE06; DD-PBE0, an unscreened hybrid with a share of 1/ε∞ = 0.236 of exact exchange (with ε∞ from r²SCAN in our DFT code); the meta-GGA r²SCAN; or the GGA PBEsol. With less exact exchange a trapped carrier tends to spread further. The cell has 160 sites, on r²SCAN's lattice from our DFT code, with the Γ point alone, a cutoff of 400 eV and the PAW files Al_GW, As_GW and N. The starting structure and the spin came from an earlier search over sites, shapes and spins, in r²SCAN and HSE06 in our DFT code. HSE06 relaxed it at that spin, aiming at forces under 0.05 eV/Å. Each method was then made self-consistent at that one structure and spin, from HSE06's orbitals. To show the one k-point's error, which is probably smaller in the hybrids, PBEsol was also run on a 2×2×2 Monkhorst–Pack mesh. The contact term includes VASP's perturbative term for the core's polarisation at N, which VASP finds with a GGA's potential in every method. It leaves out the frozen core's polarisation at Al and As. The calculation is scalar-relativistic, with no spin–orbit coupling, and so has no g shift and no orbital term. It has no vibrations either. Nuclear spins, moments and abundances are from EasySpin's table, after Stone (IAEA INDC(NDS)-0658 and 0650).", "lab_check": "For nuclei other than transition-metal guests' own, the method passed its check against 73 measured couplings of 45 centres: HSE06's median error in a coupling's size was 7%, with 65 within 30%. DD-PBE0's was 7%, r²SCAN's 10% and PBEsol's 19%. HSE06's median error in 16 measured quadrupole couplings' sizes was 8%, and 58 of 71 centres had the point group of their source's model. Signs weren't checked, and many of the measured values were read from abstracts or from others' tables. Another 8 measured centres have no finished calculation.", "known_error": "In tests in HSE06 on a few centres, the largest coupling of the atom with the most spin changed by up to 7% in a cell twice as large (5 centres, in SiC, AlN, Si₃N₄ and HfO₂), by up to 3% with a higher cutoff and finer grids (9 centres), and by under 1% when relaxed further (10). In the first two of those tests, weaker couplings changed by up to 11% and 6%. All of those were at the Γ point. For five more centres in smaller cells of InGaZnO₄, In₂O₃ and ZnO, three of them at a mean-value point, the higher cutoff and finer grids changed none by over 4%. In narrower gaps the spin reaches further, and the errors are larger: for Se⁺ in Si, in PBEsol, 512 sites on a mesh changed the nearest Si's coupling by about 20%, and a weaker one by over a factor of two. Each PAW file was tested on a few small radicals or free ions, against all-electron X2C in PySCF in the same functional, with the coupling's operator by our own code. Each isotope below has VASP's error in a for the worst test with s-like spin, and for the worst with pure p or d spin, whose a comes from polarisation alone, where there was such a test. Those errors are percentages of the all-electron HSE06 value, and a positive one lies on the side away from zero. With p or d spin, much of r²SCAN's and PBEsol's difference from HSE06 in a is this error in the core's treatment, so b and the atoms' spins compare the functionals more fairly. The field gradients weren't tested in that way. Quadrupole couplings of B, Zn, Ga, Ge and In may be somewhat off. Searching 47 defects again, with three times the random moves, found a state that was over 0.1 eV lower at 5 of their 154 stable charges (3%), all in oxides.", "definitions": "Couplings are for H = S·A·I, with the state's whole spin S, and include the sign of the isotope's magnetic moment. The isotropic part a is the contact term. The axial part b is half of the dipolar principal value of largest size, so an axial tensor has a + 2b along its axis and a − b across it. At g = 2, 28.0 MHz splits a line by 1 mT. Vzz is the electric field gradient's principal value of largest size, and η is |Vxx − Vyy|/|Vzz|. In the methods other than HSE06, b and Vzz are from the principal values whose axes lie nearest to HSE06's. An atom's spin is the net spin, in electrons, of all the space that is nearer to it than to any other atom, so a vacancy's is shared among its neighbours. The parts by angular momentum are those within its PAW sphere, which misses much of a diffuse orbital and can take in some of a neighbour's. Places are in Å from the defect's middle. They and the axes are in the Cartesian frame of the primitive cell below. A small v is a vacancy.", "notes": ["In the search this charge was never the lowest, at any Fermi level in the gap, so it would be seen only out of equilibrium, as after light or irradiation.", "The quadrupole coupling of Al may be somewhat too small, through its PAW file."], "structure_in_HSE06": {"in_words": "One As lies 0.64 Å from a 4-fold site of Al, with 3 N at 2.01 to 2.57 Å and 2 Al at 2.52 to 2.58 Å. Of the host's other atoms, these have drawn together: Al–N from 3.08 to 2.04 Å.", "atoms_as_element_x_y_z_spin": ["As 0.00 0.00 0.00 0.46", "N 0.10 1.62 -1.18 0.05", "N 0.08 -0.60 2.35 0.04", "Al 0.06 1.27 2.18 0.09", "N -1.68 -1.61 -1.08 0.17", "Al -1.45 2.12 -0.29 0.00"]}, "spin_on_all_atoms_by_element": {"HSE06": {"Al": 0.16, "As": 0.46, "N": 0.38}, "DD-PBE0": {"Al": 0.16, "As": 0.46, "N": 0.38}, "r²SCAN": {"Al": 0.16, "As": 0.44, "N": 0.4}, "PBEsol": {"Al": 0.19, "As": 0.41, "N": 0.4}, "PBEsol on the mesh": {"Al": 0.18, "As": 0.41, "N": 0.41}}, "isotopes": {"⁷⁵As": {"I": "3/2", "γ/2π_MHz/T": 7.315, "Q_barn": 0.314, "natural_abundance_percent": 100.0, "tests_on_radicals": {"with s-like spin": {"all_electron_a_in_HSE06_MHz": 1127, "VASP's_error_percent": {"HSE06": 2, "r²SCAN": -3, "PBEsol": 3}}, "with pure p spin": {"all_electron_a_in_HSE06_MHz": -25.0, "VASP's_error_percent": {"HSE06": 43, "r²SCAN": 218, "PBEsol": -30}}, "VASP's_error_in_b_in_HSE06_percent": 1}}, "¹⁴N": {"I": "1", "γ/2π_MHz/T": 3.078, "Q_barn": 0.02044, "natural_abundance_percent": 99.632, "tests_on_radicals": {"with s-like spin": {"all_electron_a_in_HSE06_MHz": 127, "VASP's_error_percent": {"HSE06": 2, "r²SCAN": 13, "PBEsol": 5}}, "with pure p spin": {"all_electron_a_in_HSE06_MHz": 26.2, "VASP's_error_percent": {"HSE06": 6, "r²SCAN": 67, "PBEsol": 22}}, "VASP's_error_in_b_in_HSE06_percent": 3}}, "²⁷Al": {"I": "5/2", "γ/2π_MHz/T": 11.103, "Q_barn": 0.1466, "natural_abundance_percent": 100.0, "tests_on_radicals": {"with s-like spin": {"all_electron_a_in_HSE06_MHz": 640, "VASP's_error_percent": {"HSE06": -1, "r²SCAN": -5, "PBEsol": 0}}, "with pure p spin": {"all_electron_a_in_HSE06_MHz": -118, "VASP's_error_percent": {"HSE06": 4, "r²SCAN": 11, "PBEsol": -4}}, "VASP's_error_in_b_in_HSE06_percent": 0}}}, "about_the_shells": "No symmetry was imposed on the runs. The approximate point group has those of the crystal's operations that keep the nearby atoms within 0.07 Å (0.2 Å in a flexible network, if its bonds match), and the main spins and their couplings within 15%, in HSE06 or on a mesh if one was run. Spins and tensors are averaged over it, since the supercell and its k-point often have less symmetry than the defect. Where they split like nuclei by more than that, the group found is too low. A shell is the nuclei of one element that lie about as far from the defect's middle and whose principal values match within about 5% of the largest, by symmetry or by chance. Its values are their mean, and its place, neighbours and axis are those of one of them. Only the defect's own atoms, those with the most spin and the most strongly coupled are given, and none that lies nearly as close to the defect's image in the next cell. The values are for one frozen structure, whose spin can be gathered on fewer atoms than ESR finds. A real centre that hops or tunnels between like distortions shows their average, and one on another of the host's sites may differ.", "approximate_point_group": "C1", "shells": [{"nucleus": "⁷⁵As", "count": 1, "role": "the defect's own and the one with the most spin in HSE06", "place_Å": "0.00 0.00 0.00", "neighbours": "1 N at 2.01 Å and 2 Al at 2.52 to 2.58 Å", "spin_on_each_atom": {"HSE06": 0.46, "DD-PBE0": 0.457, "r²SCAN": 0.444, "PBEsol": 0.411, "PBEsol on the mesh": 0.411}, "spin_in_its_sphere_in_HSE06": {"s": 0.009, "p": 0.27, "d": 0.007}, "isotropic_a_MHz": {"HSE06": 101, "DD-PBE0": 87.9, "r²SCAN": 81.7, "PBEsol": 140, "PBEsol on the mesh": 136}, "axial_b_MHz": {"HSE06": 189, "DD-PBE0": 189, "r²SCAN": 186, "PBEsol": 168, "PBEsol on the mesh": 168}, "principal_values_in_HSE06_MHz": [479, -93.4, -83.2], "axis_of_b_in_HSE06": "0.37 0.71 0.60", "quadrupole_coupling_eQVzz/h_MHz": {"HSE06": -331, "DD-PBE0": -330, "r²SCAN": -324, "PBEsol": -296, "PBEsol on the mesh": -292}, "η_in_HSE06": 0.79}, {"nucleus": "¹⁴N", "count": 1, "place_Å": "-1.68 -1.61 -1.08", "from_the_nearest_atom_with_the_most_spin_Å": 2.57, "neighbours": "3 Al at 1.79 to 1.81 Å", "spin_on_each_atom": {"HSE06": 0.175, "DD-PBE0": 0.174, "r²SCAN": 0.179, "PBEsol": 0.174, "PBEsol on the mesh": 0.174}, "spin_in_its_sphere_in_HSE06": {"s": 0.016, "p": 0.115}, "isotropic_a_MHz": {"HSE06": 42.7, "DD-PBE0": 42.3, "r²SCAN": 45.9, "PBEsol": 36.8, "PBEsol on the mesh": 36.1}, "core's_part_of_a_in_HSE06_MHz": -8.1, "axial_b_MHz": {"HSE06": 8.55, "DD-PBE0": 8.53, "r²SCAN": 8.8, "PBEsol": 8.08, "PBEsol on the mesh": 8.08}, "principal_values_in_HSE06_MHz": [59.7, 34.1, 34.1], "axis_of_b_in_HSE06": "0.74 0.54 0.40", "quadrupole_coupling_eQVzz/h_MHz": {"HSE06": -0.23, "DD-PBE0": -0.23, "r²SCAN": -0.26, "PBEsol": -0.3, "PBEsol on the mesh": -0.29}, "η_in_HSE06": 0.81}, {"nucleus": "²⁷Al", "count": 1, "place_Å": "0.06 1.27 2.18", "from_the_nearest_atom_with_the_most_spin_Å": 2.52, "neighbours": "4 N at 1.87 to 1.95 Å and 1 As at 2.52 Å", "spin_on_each_atom": {"HSE06": 0.088, "DD-PBE0": 0.088, "r²SCAN": 0.089, "PBEsol": 0.085, "PBEsol on the mesh": 0.085}, "spin_in_its_sphere_in_HSE06": {"s": 0.003, "p": 0.017, "d": 0.014}, "isotropic_a_MHz": {"HSE06": 25.9, "DD-PBE0": 26.8, "r²SCAN": 31.6, "PBEsol": 39.8, "PBEsol on the mesh": 39.2}, "axial_b_MHz": {"HSE06": 8.76, "DD-PBE0": 8.79, "r²SCAN": 8.95, "PBEsol": 8.35, "PBEsol on the mesh": 8.38}, "principal_values_in_HSE06_MHz": [43.5, 17.3, 17.0], "axis_of_b_in_HSE06": "0.00 0.23 0.97", "quadrupole_coupling_eQVzz/h_MHz": {"HSE06": -4.62, "DD-PBE0": -4.61, "r²SCAN": -4.29, "PBEsol": -4.21, "PBEsol on the mesh": -4.33}, "η_in_HSE06": 0.41}, {"nucleus": "²⁷Al", "count": 1, "place_Å": "0.10 1.29 -2.95", "from_the_nearest_atom_with_the_most_spin_Å": 3.22, "neighbours": "4 N at 1.81 to 1.90 Å", "spin_on_each_atom": {"HSE06": 0.007, "DD-PBE0": 0.007, "r²SCAN": 0.008, "PBEsol": 0.008, "PBEsol on the mesh": 0.008}, "spin_in_its_sphere_in_HSE06": {"s": 0.003, "p": 0.004, "d": 0.002}, "isotropic_a_MHz": {"HSE06": 30.5, "DD-PBE0": 30.8, "r²SCAN": 32.6, "PBEsol": 34.6, "PBEsol on the mesh": 31.7}, "axial_b_MHz": {"HSE06": 1.83, "DD-PBE0": 1.84, "r²SCAN": 1.91, "PBEsol": 1.8, "PBEsol on the mesh": 1.84}, "principal_values_in_HSE06_MHz": [34.1, 28.8, 28.5], "axis_of_b_in_HSE06": "-0.10 0.17 0.98", "quadrupole_coupling_eQVzz/h_MHz": {"HSE06": -4.97, "DD-PBE0": -4.97, "r²SCAN": -4.77, "PBEsol": -4.79, "PBEsol on the mesh": -4.84}, "η_in_HSE06": 0.54}, {"nucleus": "¹⁴N", "count": 1, "place_Å": "1.65 2.20 1.59", "from_the_nearest_atom_with_the_most_spin_Å": 3.17, "neighbours": "4 Al at 1.86 to 1.94 Å", "spin_on_each_atom": {"HSE06": 0.048, "DD-PBE0": 0.049, "r²SCAN": 0.05, "PBEsol": 0.047, "PBEsol on the mesh": 0.047}, "spin_in_its_sphere_in_HSE06": {"s": 0.006, "p": 0.023}, "isotropic_a_MHz": {"HSE06": 19.4, "DD-PBE0": 19.4, "r²SCAN": 21.3, "PBEsol": 18.8, "PBEsol on the mesh": 18.2}, "core's_part_of_a_in_HSE06_MHz": -1.46, "axial_b_MHz": {"HSE06": 1.89, "DD-PBE0": 1.89, "r²SCAN": 1.96, "PBEsol": 1.74, "PBEsol on the mesh": 1.75}, "principal_values_in_HSE06_MHz": [23.1, 17.5, 17.4], "axis_of_b_in_HSE06": "0.53 0.70 0.48", "quadrupole_coupling_eQVzz/h_MHz": {"HSE06": -0.19, "DD-PBE0": -0.19, "r²SCAN": -0.2, "PBEsol": -0.18, "PBEsol on the mesh": -0.21}, "η_in_HSE06": 0.37}, {"nucleus": "²⁷Al", "count": 1, "place_Å": "1.64 3.97 2.15", "from_the_nearest_atom_with_the_most_spin_Å": 4.8, "neighbours": "4 N at 1.86 to 1.90 Å", "spin_on_each_atom": {"HSE06": 0.008, "DD-PBE0": 0.008, "r²SCAN": 0.009, "PBEsol": 0.009, "PBEsol on the mesh": 0.009}, "spin_in_its_sphere_in_HSE06": {"s": 0.002, "p": 0.003, "d": 0.001}, "isotropic_a_MHz": {"HSE06": 16.7, "DD-PBE0": 16.9, "r²SCAN": 18.3, "PBEsol": 18.5, "PBEsol on the mesh": 19.4}, "axial_b_MHz": {"HSE06": 1.43, "DD-PBE0": 1.44, "r²SCAN": 1.52, "PBEsol": 1.48, "PBEsol on the mesh": 1.42}, "principal_values_in_HSE06_MHz": [19.5, 15.4, 15.1], "axis_of_b_in_HSE06": "-0.31 0.94 0.17", "quadrupole_coupling_eQVzz/h_MHz": {"HSE06": -2.81, "DD-PBE0": -2.82, "r²SCAN": -2.77, "PBEsol": -2.72, "PBEsol on the mesh": -2.79}, "η_in_HSE06": 0.68}, {"nucleus": "²⁷Al", "count": 1, "place_Å": "1.65 2.15 -0.33", "from_the_nearest_atom_with_the_most_spin_Å": 2.73, "neighbours": "4 N at 1.84 to 1.92 Å", "spin_on_each_atom": {"HSE06": 0.025, "DD-PBE0": 0.025, "r²SCAN": 0.024, "PBEsol": 0.025, "PBEsol on the mesh": 0.025}, "spin_in_its_sphere_in_HSE06": {"s": -0.001, "p": 0.001, "d": 0.005}, "isotropic_a_MHz": {"HSE06": -8.73, "DD-PBE0": -8.43, "r²SCAN": -8.75, "PBEsol": -2.78, "PBEsol on the mesh": -2.14}, "axial_b_MHz": {"HSE06": 1.29, "DD-PBE0": 1.3, "r²SCAN": 1.26, "PBEsol": 1.27, "PBEsol on the mesh": 1.29}, "principal_values_in_HSE06_MHz": [-10.4, -9.67, -6.14], "axis_of_b_in_HSE06": "-0.04 0.90 -0.44", "quadrupole_coupling_eQVzz/h_MHz": {"HSE06": -5.76, "DD-PBE0": -5.76, "r²SCAN": -5.6, "PBEsol": -5.48, "PBEsol on the mesh": -5.42}, "η_in_HSE06": 0.57}, {"nucleus": "¹⁴N", "count": 1, "place_Å": "0.08 -0.60 2.34", "from_the_nearest_atom_with_the_most_spin_Å": 2.42, "neighbours": "4 Al at 1.81 to 2.04 Å", "spin_on_each_atom": {"HSE06": 0.04, "DD-PBE0": 0.04, "r²SCAN": 0.04, "PBEsol": 0.041, "PBEsol on the mesh": 0.042}, "spin_in_its_sphere_in_HSE06": {"s": 0.002, "p": 0.022}, "isotropic_a_MHz": {"HSE06": 5.58, "DD-PBE0": 5.58, "r²SCAN": 6.78, "PBEsol": 4.83, "PBEsol on the mesh": 4.42}, "core's_part_of_a_in_HSE06_MHz": -1.67, "axial_b_MHz": {"HSE06": 2.16, "DD-PBE0": 2.16, "r²SCAN": 2.27, "PBEsol": 2.02, "PBEsol on the mesh": 2.07}, "principal_values_in_HSE06_MHz": [9.9, 3.62, 3.21], "axis_of_b_in_HSE06": "0.23 0.84 -0.50", "quadrupole_coupling_eQVzz/h_MHz": {"HSE06": 0.35, "DD-PBE0": 0.35, "r²SCAN": 0.31, "PBEsol": 0.28, "PBEsol on the mesh": 0.3}, "η_in_HSE06": 0.42}], "agreement_between_methods": {"about": "Each is against HSE06. The overlap is 1 − Σ|s − s′|/Σ(|s| + |s′|) over all atoms, and is 1 where their spins are the same. The counts and the mean are over the shells above that have a principal value of 5 MHz or more in HSE06, and the mean is of the changes' sizes, in the principal value whose axis lies nearest to that of HSE06's largest. DD-PBE0 has nearly HSE06's share of exact exchange in this host, so their agreement is little test.", "DD-PBE0": {"overlap_of_the_atoms'_spins": 1.0, "shells_with_the_same_sign_of_a": "8 of 8", "same_strongest_shell": true, "mean_change_in_the_largest_principal_value_percent": 1}, "r²SCAN": {"overlap_of_the_atoms'_spins": 0.98, "shells_with_the_same_sign_of_a": "8 of 8", "same_strongest_shell": true, "mean_change_in_the_largest_principal_value_percent": 8}, "PBEsol": {"overlap_of_the_atoms'_spins": 0.95, "shells_with_the_same_sign_of_a": "8 of 8", "same_strongest_shell": true, "mean_change_in_the_largest_principal_value_percent": 17}}, "host_crystal": {"space_group": "P6_3mc", "primitive_cell_Å": ["3.1071 0.0000 0.0000", "-1.5536 2.6908 0.0000", "0.0000 0.0000 4.9789"], "supercell_matrix": [[-4, 0, 0], [1, -2, 2], [2, 5, 0]], "nearest_image_Å": 12.4}, "run_times": ["a rough start in PBEsol or PBEsol+U, an HSE06 relaxation, and the couplings in HSE06 and then in the three other methods, and in PBEsol on a mesh, in VASP (160 atoms): 3,592 s on 16 vCPUs (AMD EPYC)."]}